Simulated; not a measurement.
{"formula": "CuPdOSe", "space_group": "P4/nmm", "property": "orbital make-up of the electronic states", "method": {"name": "r²SCAN, with Löwdin's projections of the states", "program": "our DFT code", "known_error": "In our tests on 61 crystals, our DFT code and VASP agreed within 0.05 eV on a centre and 1 point on a share nine times in ten, but another choice of orbitals often changes a share by 10 to 60% of itself, and typically moves a centre by 0.1 eV, or by 0.3 for an early metal's d and 0.7 for a metal's p."}, "notes": ["Our DFT code projects the states on free atoms' orbitals, made orthogonal by Löwdin's method, and our own script averages over energy, so counts and shares are approximate.", "A shell's centre is the mean energy of the middle 80% of its filled states, over all its element's atoms, and its marks are the means around their 10% and 90% points. Its count includes its share of the bonds, so a formally empty shell has one too.", "What a shell has below the lowest energy that is counted, as in the 2s bands of N, O and F, is left out, so its count can be short.", "Energies are from the Fermi level, and states are counted down to −12 eV. A shell may have gaps between its marks, so its centre is a mean and needn't be a level. Weight in a distant band can pull a mark far out, and the centre too.", "Densities of states are of both spins, and are converged to about 5%, except beside narrow peaks and in dips. Those at the Fermi level are averaged over about 0.1 eV, so beside a steep edge they take in its tail.", "The rest of the states lies in shells that aren't named, such as most elements' outer s, or in no orbital, as between the atoms. Most metals' empty p shells aren't projected on, so their neighbours' counts and shares take in part of that weight.", "These states are calculated without spin–orbit coupling, which would split Se 4p."], "structure": {"origin_choice": 2, "cell": {"a": 4.325, "c": 6.58}, "sites": [["Cu", "2c", 0.25, 0.25, 0.2305], ["Pd", "2a", 0.75, 0.25, 0], ["O", "2c", 0.25, 0.25, 0.5105], ["Se", "2c", 0.25, 0.25, 0.7688]], "relaxed_in": "r²SCAN", "starting_structure": "a calculated one from the Open Quantum Materials Database"}, "values": {"filled_shells": {"Cu 3d": {"electrons_per_atom": 9.7, "centre_eV": -2.03, "lower_mark_eV": -3.8, "upper_mark_eV": -1.1}, "Pd 4d": {"electrons_per_atom": 9.3, "centre_eV": -3.13, "lower_mark_eV": -5.1, "upper_mark_eV": -1.1}, "O 2p": {"electrons_per_atom": 4.8, "centre_eV": -4.14, "lower_mark_eV": -7.6, "upper_mark_eV": -1.1}, "Se 4p": {"electrons_per_atom": 3.4, "centre_eV": -5.28, "lower_mark_eV": -7.5, "upper_mark_eV": -1.0}}, "states_at_the_fermi_level_per_eV_per_atom": 0.36, "mean_states_per_eV_per_atom_in_ranges_from_the_fermi_level": {"−1.5 to 0 eV": 0.96, "−0.3 to 0 eV": 0.44, "0 to 0.3 eV": 0.33, "0 to 1.5 eV": 0.3}, "shares_at_the_fermi_level_percent": {"Se 4p": 25, "Pd 4d": 24, "O 2p": 19, "Cu 3d": 18, "the rest": 14}, "states_at_the_fermi_level_per_eV_per_atom_of_its_element": {"Cu 3d": 0.25, "Pd 4d": 0.34, "O 2p": 0.28, "Se 4p": 0.37}}, "ground_state": {"method": "r²SCAN", "program": "our DFT code", "energy_above_hull_meV_per_atom": 476, "magnetic_order": "none"}, "notes_on_the_results": {"notes": ["Within 1.5 eV of the Fermi level the density of states, per eV and atom and averaged over about 0.1 eV, is highest (2.40) at −1.35 eV. It stays above half of that from −2.08 to −1.18 eV, which reaches beyond those 1.5 eV. Within 1.5 eV of the Fermi level it is lowest (0.22) at +0.45 eV."]}, "run_times": {"this_property": ["Our DFT code, r²SCAN single point with density of states (8 atoms, 384 k-points, 2,250-point k-mesh for the density of states): 31 s on 4 vCPUs (AMD EPYC)."]}}